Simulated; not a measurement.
{"formula": "Sc4Co2In5", "space_group": "P2/m", "property": "magnetic moments under pressure", "method": {"name": "r²SCAN, from cells of slightly less and more volume with the shape and atoms relaxed, at 0 K", "program": "dft", "known_error": "In our tests of r²SCAN on three strongly magnetic metals, the net moment's fall with pressure was within 12% of the measured one in two of them, but three times too small in YFe₂, and in 29 crystals whose d ln m/d ln V was 1 or more, another meta-GGA found no magnetic order in half, and typically differed by a factor of two in the rest."}, "notes": ["The remaining notes are on the crystal's structure and ground state.", "r²SCAN can give a metal moments that are too large, or that the real one lacks, and can choose the wrong order."], "structure": {"cell": {"a": 7.456, "b": 3.318, "c": 9.117, "beta": 95.31}, "sites": [["Sc", "2m", 0.2912, 0, 0.5641], ["Sc", "2m", 0.316, 0, 0.1621], ["Co", "2n", 0.4298, 0.5, 0.3744], ["In", "1b", 0, 0.5, 0], ["In", "2n", 0.0458, 0.5, 0.3329], ["In", "2n", 0.3459, 0.5, 0.8587]], "relaxed_in": "r²SCAN", "starting_structure": "a calculated one, made by putting other elements into a structure from the Materials Project or the Crystallography Open Database and relaxing it with the learned potential PET-OMat"}, "values": {"log_moment_slope_with_log_volume": 1.09, "hydrostatic_bulk_modulus_GPa": 75.8}, "ground_state": {"method": "r²SCAN", "program": "dft", "energy_above_hull_meV_per_atom": 0, "magnetic_order": "ferromagnetic"}, "notes_on_the_results": {"notes": ["With 2% less and more volume (steps of 0.02 in ln V), and the shape and atoms relaxed, in the same magnetic order, the pressure changes by +1.59 and −1.45 GPa, which is a bulk modulus of 75.8 GPa. Each 1% of volume changes a by 0.32%, b by 0.40% and c by 0.28%, and the angles too.", "The integral of the spin density's size, which is 0.39 μB per atom, changes by −2.22% when squeezed and by +2.14% when stretched, so d ln m/d ln V is 1.09. The net moment changes by −0.018 and +0.017 μB per formula unit."]}, "run_times": {"this_property": ["r²SCAN relaxation in a fixed cell, 7 runs (11 atoms, 400 k-points, spin-polarised): from 17 s (1 step) to 78 s (4 steps) on 16 vCPUs, summing to 5.6 min."]}}